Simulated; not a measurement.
{"material": "amorphous Sc₀.₆Ta₀.₄O₁.₉ on 4H-SiC", "family": "amorphous insulators on GaN and silicon carbide", "design": {"channel": "4H-SiC", "host": "Sc", "guest": "Ta", "share": 0.4, "nitrogen": 0}, "what": "one periodic stack of amorphous Sc₀.₆Ta₀.₄O₁.₉ and 4H-SiC(0001), with two interfaces", "formula": "Sc19Ta13C120H24O73Si120", "method": "Quenched from the melt with the learned potential PET-MAD, and partly relaxed in r²SCAN with the channel's inner planes held. The barriers use this stack's line-up, HSE06 edges for the channel, and dielectric-dependent PBE0 edges for the vibrating glass. The channel is two mirrored halves, whose backs are capped with hydrogen and face each other across a gap.", "check_against_measurements": {"summary": "Barriers for holes were compared with 18 photoemission values from three groups, mostly of simple oxides on GaN. A change of insulator within one group's values was 0.63 eV off, against 1.03 eV for predicting no change, but among the metal oxides alone it was hardly better than predicting no change. Barriers for electrons failed the same check (1.6 eV off, no better than no change), and oxynitrides, the interface's own dipole and the other properties are unchecked.", "properties": {"barrier for holes": {"bar": "missed, with an error in a change of 0.63 eV, where 0.5 was allowed and predicting no change gives 1.03", "least_change_taken_as_resolved": "0.65 eV"}}, "failed": {"barrier for electrons": "an error in a change of 1.63 eV, against a bar of 0.50 and 1.60 for predicting no change"}}, "known_limit": "Against 12 measured cases on GaN and SiC, ten of this method's conduction edges were within about 0.8 eV, as often high as low. MgO's was about 3 eV too low, and that of an oxide of Al and Ti 1.5 eV too high. So a change in the barrier for electrons between insulators was no better than predicting none.", "caveats": ["By our own rule, a cell is partly crystallised if its cations' strongest Bragg peak is over half a perfect crystal's. Glassy ones have 0.15 to 0.4 of it, and some lie between.", "The hybrid's gaps of these glasses can miss those of real films by about 2 eV either way. Silica's is 9.9 eV against a measured 8.9 (Afanas'ev and Stesmans, 2000), and MgO's barriers on GaN are 2.3 eV for holes and 0.1 for electrons, against a measured 1.2 and 2.8 (Supardan and colleagues, 2019)."], "quench_ps": 13.8, "partly_crystallised": false, "strongest_bragg_peak_of_the_cations": 0.246, "barriers_ev": {"electrons": 0.494, "holes": 2.139}, "r2scan_gap_at_one_k_point_ev": 2.584, "largest_force_left_ev_angstrom": 0.38, "structure_from_learned_potential": {"lattice_angstrom": [[9.228, 5.328, 0.0], [-9.228, 5.328, 0.0], [0.0, 0.0, 43.426]], "sites_fractional": [["Si", 0.0039, 0.5055, 0.6301], ["Si", 0.172, 0.8392, 0.6315], ["Si", 0.9995, 0.0014, 0.6316], ["Si", 0.168, 0.3351, 0.6321], ["Si", 0.3328, 0.6702, 0.6305], ["Si", 0.336, 0.1705, 0.6315], ["Si", 0.4984, 0.508, 0.6321], ["Si", 0.6629, 0.8383, 0.6311], ["Si", 0.5026, 0.0066, 0.6301], ["Si", 0.6718, 0.3426, 0.6316], ["Si", 0.839, 0.6761, 0.633], ["Si", 0.8357, 0.1772, 0.6322], ["C", 0.1685, 0.6719, 0.6165], ["C", 0.336, 0.005, 0.6164], ["C", 0.1676, 0.1679, 0.617], ["C", 0.3324, 0.5032, 0.6165], ["C", 0.499, 0.8376, 0.6161], ["C", 0.5024, 0.3404, 0.6184], ["C", 0.6691, 0.6725, 0.618], ["C", 0.833, 0.0057, 0.6181], ["C", 0.669, 0.174, 0.6166], ["C", 0.8367, 0.5081, 0.617], ["C", 0.0037, 0.8377, 0.617], ["C", 0.0025, 0.3376, 0.6168], ["Si", 0.1669, 0.6675, 0.573], ["Si", 0.3334, 0.0008, 0.573], ["Si", 0.1667, 0.1666, 0.5735], ["Si", 0.3329, 0.5002, 0.5732], ["Si", 0.4997, 0.8338, 0.5728], ["Si", 0.5003, 0.3347, 0.5738], ["Si", 0.6672, 0.6675, 0.5737], ["Si", 0.8333, 0.0012, 0.5737], ["Si", 0.6673, 0.1682, 0.5731], ["Si", 0.8337, 0.5017, 0.5733], ["Si", 0.0006, 0.8339, 0.5734], ["Si", 0.0004, 0.3337, 0.5733], ["C", 0.1667, 0.5, 0.5587], ["C", 0.3333, 0.8333, 0.5587], ["C", 0.1667, 1.0, 0.5587], ["C", 0.3333, 0.3333, 0.5587], ["C", 0.5, 0.6667, 0.5587], ["C", 0.5, 0.1667, 0.5587], ["C", 0.6667, 0.5, 0.5587], ["C", 0.8333, 0.8333, 0.5587], ["C", 0.6667, 1.0, 0.5587], ["C", 0.8333, 0.3333, 0.5587], ["C", 0.0, 0.6667, 0.5587], ["C", 0.0, 0.1667, 0.5587], ["Si", 0.1667, 0.5, 0.5151], ["Si", 0.3333, 0.8333, 0.5151], ["Si", 0.1667, 1.0, 0.5151], ["Si", 0.3333, 0.3333, 0.5151], ["Si", 0.5, 0.6667, 0.5151], ["Si", 0.5, 0.1667, 0.5151], ["Si", 0.6667, 0.5, 0.5151], ["Si", 0.8333, 0.8333, 0.5151], ["Si", 0.6667, 1.0, 0.5151], ["Si", 0.8333, 0.3333, 0.5151], ["Si", 0.0, 0.6667, 0.5151], ["Si", 0.0, 0.1667, 0.5151], ["C", 0.1667, 0.6667, 0.5006], ["C", 0.3333, 0.0, 0.5006], ["C", 0.1667, 0.1667, 0.5006], ["C", 0.3333, 0.5, 0.5006], ["C", 0.5, 0.8333, 0.5006], ["C", 0.5, 0.3333, 0.5006], ["C", 0.6667, 0.6667, 0.5006], ["C", 0.8333, 0.0, 0.5006], ["C", 0.6667, 0.1667, 0.5006], ["C", 0.8333, 0.5, 0.5006], ["C", 0.0, 0.8333, 0.5006], ["C", 0.0, 0.3333, 0.5006], ["Si", 0.1667, 0.6667, 0.4571], ["Si", 0.3333, 0.0, 0.4571], ["Si", 0.1667, 0.1667, 0.4571], ["Si", 0.3333, 0.5, 0.4571], ["Si", 0.5, 0.8333, 0.4571], ["Si", 0.5, 0.3333, 0.4571], ["Si", 0.6667, 0.6667, 0.4571], ["Si", 0.8333, 0.0, 0.4571], ["Si", 0.6667, 0.1667, 0.4571], ["Si", 0.8333, 0.5, 0.4571], ["Si", 0.0, 0.8333, 0.4571], ["Si", 0.0, 0.3333, 0.4571], ["C", 1.0, 0.5, 0.4427], ["C", 0.1667, 0.8333, 0.4427], ["C", 0.0, 0.0, 0.4427], ["C", 0.1667, 0.3333, 0.4427], ["C", 0.3333, 0.6667, 0.4427], ["C", 0.3333, 0.1667, 0.4427], ["C", 0.5, 0.5, 0.4427], ["C", 0.6667, 0.8333, 0.4427], ["C", 0.5, 1.0, 0.4427], ["C", 0.6667, 0.3333, 0.4427], ["C", 0.8333, 0.6667, 0.4427], ["C", 0.8333, 0.1667, 0.4427], ["Si", 1.0, 0.5, 0.3991], ["Si", 0.1667, 0.8333, 0.3991], ["Si", 0.0, 0.0, 0.3991], ["Si", 0.1667, 0.3333, 0.3991], ["Si", 0.3333, 0.6667, 0.3991], ["Si", 0.3333, 0.1667, 0.3991], ["Si", 0.5, 0.5, 0.3991], ["Si", 0.6667, 0.8333, 0.3991], ["Si", 0.5, 1.0, 0.3991], ["Si", 0.6667, 0.3333, 0.3991], ["Si", 0.8333, 0.6667, 0.3991], ["Si", 0.8333, 0.1667, 0.3991], ["C", 0.1667, 0.6667, 0.3846], ["C", 0.3333, 0.0, 0.3846], ["C", 0.1667, 0.1667, 0.3846], ["C", 0.3333, 0.5, 0.3846], ["C", 0.5, 0.8333, 0.3846], ["C", 0.5, 0.3333, 0.3846], ["C", 0.6667, 0.6667, 0.3846], ["C", 0.8333, 0.0, 0.3846], ["C", 0.6667, 0.1667, 0.3846], ["C", 0.8333, 0.5, 0.3846], ["C", 0.0, 0.8333, 0.3846], ["C", 0.0, 0.3333, 0.3846], ["H", 0.1667, 0.6667, 0.36], ["H", 0.3333, 0.0, 0.36], ["H", 0.1667, 0.1667, 0.36], ["H", 0.3333, 0.5, 0.36], ["H", 0.5, 0.8333, 0.36], ["H", 0.5, 0.3333, 0.36], ["H", 0.6667, 0.6667, 0.36], ["H", 0.8333, 0.0, 0.36], ["H", 0.6667, 0.1667, 0.36], ["H", 0.8333, 0.5, 0.36], ["H", 0.0, 0.8333, 0.36], ["H", 0.0, 0.3333, 0.36], ["Si", 0.0007, 0.4996, 0.9993], ["Si", 0.1655, 0.833, 0.9994], ["Si", 0.9998, 0.9999, 0.0], ["Si", 0.1711, 0.335, 0.9996], ["Si", 0.3344, 0.6695, 0.9998], ["Si", 0.333, 0.1682, 0.9992], ["Si", 0.5012, 0.4983, 0.0001], ["Si", 0.6639, 0.8328, 0.0009], ["Si", 0.4998, 0.9993, 0.0005], ["Si", 0.6702, 0.3332, 0.9985], ["Si", 0.8339, 0.6666, 0.9997], ["Si", 0.8347, 0.1669, 0.9984], ["C", 0.1661, 0.6671, 0.0139], ["C", 0.3318, 0.0005, 0.0136], ["C", 0.1671, 0.1672, 0.0141], ["C", 0.3357, 0.5026, 0.0141], ["C", 0.4983, 0.8333, 0.0152], ["C", 0.5014, 0.3315, 0.0138], ["C", 0.667, 0.6654, 0.0143], ["C", 0.8338, 0.0005, 0.0142], ["C", 0.6673, 0.1658, 0.0139], ["C", 0.8353, 0.5006, 0.0139], ["C", 0.0006, 0.8334, 0.0144], ["C", 0.0028, 0.3344, 0.0136], ["Si", 0.1663, 0.6666, 0.0577], ["Si", 0.3329, 0.0003, 0.0576], ["Si", 0.1667, 0.1668, 0.0578], ["Si", 0.3338, 0.5007, 0.0578], ["Si", 0.4996, 0.8333, 0.0583], ["Si", 0.5003, 0.3327, 0.0576], ["Si", 0.6667, 0.6662, 0.0578], ["Si", 0.8336, 0.0005, 0.0577], ["Si", 0.6669, 0.1665, 0.0575], ["Si", 0.8337, 0.5001, 0.0576], ["Si", 0.0001, 0.8332, 0.0579], ["Si", 0.0004, 0.3335, 0.0575], ["C", 0.1667, 0.5, 0.0723], ["C", 0.3333, 0.8333, 0.0723], ["C", 0.1667, 1.0, 0.0723], ["C", 0.3333, 0.3333, 0.0723], ["C", 0.5, 0.6667, 0.0723], ["C", 0.5, 0.1667, 0.0723], ["C", 0.6667, 0.5, 0.0723], ["C", 0.8333, 0.8333, 0.0723], ["C", 0.6667, 1.0, 0.0723], ["C", 0.8333, 0.3333, 0.0723], ["C", 0.0, 0.6667, 0.0723], ["C", 0.0, 0.1667, 0.0723], ["Si", 0.1667, 0.5, 0.116], ["Si", 0.3333, 0.8333, 0.116], ["Si", 0.1667, 1.0, 0.116], ["Si", 0.3333, 0.3333, 0.116], ["Si", 0.5, 0.6667, 0.116], ["Si", 0.5, 0.1667, 0.116], ["Si", 0.6667, 0.5, 0.116], ["Si", 0.8333, 0.8333, 0.116], ["Si", 0.6667, 1.0, 0.116], ["Si", 0.8333, 0.3333, 0.116], ["Si", 0.0, 0.6667, 0.116], ["Si", 0.0, 0.1667, 0.116], ["C", 0.1667, 0.6667, 0.1305], ["C", 0.3333, 0.0, 0.1305], ["C", 0.1667, 0.1667, 0.1305], ["C", 0.3333, 0.5, 0.1305], ["C", 0.5, 0.8333, 0.1305], ["C", 0.5, 0.3333, 0.1305], ["C", 0.6667, 0.6667, 0.1305], ["C", 0.8333, 0.0, 0.1305], ["C", 0.6667, 0.1667, 0.1305], ["C", 0.8333, 0.5, 0.1305], ["C", 0.0, 0.8333, 0.1305], ["C", 0.0, 0.3333, 0.1305], ["Si", 0.1667, 0.6667, 0.174], ["Si", 0.3333, 0.0, 0.174], ["Si", 0.1667, 0.1667, 0.174], ["Si", 0.3333, 0.5, 0.174], ["Si", 0.5, 0.8333, 0.174], ["Si", 0.5, 0.3333, 0.174], ["Si", 0.6667, 0.6667, 0.174], ["Si", 0.8333, 0.0, 0.174], ["Si", 0.6667, 0.1667, 0.174], ["Si", 0.8333, 0.5, 0.174], ["Si", 0.0, 0.8333, 0.174], ["Si", 0.0, 0.3333, 0.174], ["C", 1.0, 0.5, 0.1883], ["C", 0.1667, 0.8333, 0.1883], ["C", 0.0, 0.0, 0.1883], ["C", 0.1667, 0.3333, 0.1883], ["C", 0.3333, 0.6667, 0.1883], ["C", 0.3333, 0.1667, 0.1883], ["C", 0.5, 0.5, 0.1883], ["C", 0.6667, 0.8333, 0.1883], ["C", 0.5, 1.0, 0.1883], ["C", 0.6667, 0.3333, 0.1883], ["C", 0.8333, 0.6667, 0.1883], ["C", 0.8333, 0.1667, 0.1883], ["Si", 1.0, 0.5, 0.2319], ["Si", 0.1667, 0.8333, 0.2319], ["Si", 0.0, 0.0, 0.2319], ["Si", 0.1667, 0.3333, 0.2319], ["Si", 0.3333, 0.6667, 0.2319], ["Si", 0.3333, 0.1667, 0.2319], ["Si", 0.5, 0.5, 0.2319], ["Si", 0.6667, 0.8333, 0.2319], ["Si", 0.5, 1.0, 0.2319], ["Si", 0.6667, 0.3333, 0.2319], ["Si", 0.8333, 0.6667, 0.2319], ["Si", 0.8333, 0.1667, 0.2319], ["C", 0.1667, 0.6667, 0.2464], ["C", 0.3333, 0.0, 0.2464], ["C", 0.1667, 0.1667, 0.2464], ["C", 0.3333, 0.5, 0.2464], ["C", 0.5, 0.8333, 0.2464], ["C", 0.5, 0.3333, 0.2464], ["C", 0.6667, 0.6667, 0.2464], ["C", 0.8333, 0.0, 0.2464], ["C", 0.6667, 0.1667, 0.2464], ["C", 0.8333, 0.5, 0.2464], ["C", 0.0, 0.8333, 0.2464], ["C", 0.0, 0.3333, 0.2464], ["H", 0.1667, 0.6667, 0.2711], ["H", 0.3333, 0.0, 0.2711], ["H", 0.1667, 0.1667, 0.2711], ["H", 0.3333, 0.5, 0.2711], ["H", 0.5, 0.8333, 0.2711], ["H", 0.5, 0.3333, 0.2711], ["H", 0.6667, 0.6667, 0.2711], ["H", 0.8333, 0.0, 0.2711], ["H", 0.6667, 0.1667, 0.2711], ["H", 0.8333, 0.5, 0.2711], ["H", 0.0, 0.8333, 0.2711], ["H", 0.0, 0.3333, 0.2711], ["O", 0.9974, 0.9721, 0.7908], ["Ta", 0.0327, 0.1836, 0.8758], ["Ta", 0.357, 0.8543, 0.9316], ["O", 0.5213, 0.067, 0.856], ["Sc", 0.0408, 0.7943, 0.7048], ["Sc", 0.7674, 0.528, 0.8134], ["O", 0.9989, 0.9907, 0.9622], ["Sc", 0.7788, 0.8106, 0.6984], ["O", 0.1653, 0.8316, 0.9604], ["O", 0.7221, 0.925, 0.7731], ["O", 0.6071, 0.6532, 0.722], ["Sc", 0.3542, 0.0128, 0.6979], ["O", 0.5141, 0.334, 0.9078], ["O", 0.6811, 0.197, 0.9012], ["O", 0.106, 0.7335, 0.8504], ["O", 0.9931, 0.9918, 0.6696], ["O", 0.2985, 0.6173, 0.8544], ["O", 0.6769, 0.6995, 0.9028], ["O", 0.0906, 0.1815, 0.7362], ["O", 0.697, 0.3589, 0.6695], ["Ta", 0.0006, 0.5783, 0.7577], ["O", 0.491, 0.4757, 0.9625], ["O", 0.0011, 0.4442, 0.8354], ["O", 0.9159, 0.8468, 0.7343], ["O", 0.6214, 0.0866, 0.7903], ["O", 0.168, 0.3201, 0.6691], ["O", 0.3348, 0.6693, 0.6684], ["O", 0.843, 0.9996, 0.9011], ["O", 0.188, 0.1892, 0.9077], ["Sc", 0.1773, 0.4891, 0.9341], ["O", 0.8565, 0.1546, 0.8526], ["O", 0.8094, 0.0003, 0.7174], ["Sc", 0.5021, 0.5121, 0.7596], ["O", 0.6048, 0.5235, 0.7963], ["O", 0.8423, 0.6769, 0.9617], ["O", 0.8544, 0.6991, 0.6709], ["O", 0.485, 0.0381, 0.739], ["O", 0.1328, 0.5293, 0.7795], ["Sc", 0.0416, 0.8608, 0.823], ["Ta", 0.4393, 0.6314, 0.6996], ["Ta", 0.5724, 0.2557, 0.8718], ["O", 0.1871, 0.8441, 0.6694], ["O", 0.962, 0.2218, 0.7803], ["O", 0.1952, 0.6726, 0.9111], ["O", 0.0131, 0.4148, 0.7297], ["O", 0.0462, 0.3483, 0.8994], ["O", 0.1925, 0.3465, 0.9618], ["O", 0.7207, 0.3591, 0.8437], ["O", 0.8412, 0.1797, 0.9613], ["O", 0.7286, 0.2283, 0.7234], ["Sc", 0.6649, 0.0346, 0.6985], ["O", 0.5435, 0.3538, 0.7392], ["O", 0.6448, 0.8396, 0.6692], ["Ta", 0.9145, 0.0029, 0.757], ["O", 0.1386, 0.733, 0.7367], ["O", 0.4358, 0.2818, 0.8504], ["Sc", 0.3087, 0.6219, 0.807], ["O", 0.3539, 0.495, 0.9111], ["Ta", 0.374, 0.3442, 0.931], ["Sc", 0.1574, 0.1542, 0.6928], ["O", 0.1866, 0.0009, 0.7162], ["Sc", 0.2985, 0.2359, 0.8167], ["Ta", 0.8503, 0.3874, 0.6967], ["Sc", 0.6771, 0.0252, 0.8799], ["Ta", 0.0873, 0.5719, 0.8679], ["O", 0.97, 0.829, 0.9095], ["O", 0.9252, 0.5171, 0.898], ["Sc", 0.8203, 0.315, 0.9339], ["O", 0.1622, 0.2711, 0.8451], ["O", 0.8277, 0.196, 0.6701], ["Sc", 0.4228, 0.0283, 0.815], ["O", 0.7897, 0.3818, 0.7798], ["O", 0.3108, 0.9765, 0.9115], ["O", 0.6567, 0.829, 0.964], ["O", 0.3117, 0.489, 0.7271], ["O", 0.2855, 0.392, 0.7846], ["O", 0.3714, 0.8358, 0.7958], ["O", 0.0042, 0.5002, 0.9602], ["Ta", 0.5305, 0.8872, 0.7657], ["O", 0.2392, 0.0259, 0.8224], ["Ta", 0.1257, 0.3575, 0.7561], ["Sc", 0.8437, 0.2601, 0.8145], ["O", 0.4874, 0.5268, 0.6695], ["Sc", 0.1523, 0.0068, 0.9297], ["Ta", 0.8129, 0.8234, 0.8719], ["O", 0.6884, 0.3385, 0.9616], ["Ta", 0.5986, 0.238, 0.7591], ["O", 0.6489, 0.8322, 0.8561], ["O", 0.3209, 0.1731, 0.9606], ["O", 0.4952, 0.8229, 0.7221], ["O", 0.0007, 0.5012, 0.6679], ["O", 0.3356, 0.1633, 0.6696], ["O", 0.9611, 0.6714, 0.7902], ["Sc", 0.8088, 0.8402, 0.9387], ["O", 0.8705, 0.5458, 0.7218], ["O", 0.4581, 0.2062, 0.7903], ["O", 0.9959, 0.9847, 0.8573], ["O", 0.4982, 0.8533, 0.9048], ["Sc", 0.9873, 0.6667, 0.9308], ["O", 0.4706, 0.6875, 0.7767], ["O", 0.48, 0.9808, 0.9629], ["Sc", 0.4777, 0.6757, 0.8843], ["O", 0.3241, 0.6763, 0.9618], ["O", 0.5066, 0.0135, 0.668], ["O", 0.8334, 0.7039, 0.843]]}, "structure_after_r2scan": {"lattice_angstrom": [[9.228, 5.328, 0.0], [-9.228, 5.328, 0.0], [0.0, 0.0, 43.426]], "sites_fractional": [["Si", 0.0043, 0.5051, 0.6308], ["Si", 0.1736, 0.8405, 0.6316], ["Si", 0.0041, 0.0056, 0.6318], ["Si", 0.176, 0.342, 0.6321], ["Si", 0.3354, 0.6696, 0.6306], ["Si", 0.3375, 0.1728, 0.6313], ["Si", 0.5033, 0.5104, 0.631], ["Si", 0.6697, 0.8416, 0.6316], ["Si", 0.5036, 0.0058, 0.63], ["Si", 0.6726, 0.3408, 0.6313], ["Si", 0.8399, 0.6767, 0.6329], ["Si", 0.8375, 0.1748, 0.6322], ["C", 0.1698, 0.6719, 0.6171], ["C", 0.3376, 0.0063, 0.6164], ["C", 0.1704, 0.1723, 0.6171], ["C", 0.337, 0.5056, 0.6156], ["C", 0.5022, 0.8376, 0.6168], ["C", 0.5047, 0.3411, 0.6181], ["C", 0.6726, 0.6749, 0.6176], ["C", 0.8371, 0.007, 0.6177], ["C", 0.6708, 0.1731, 0.6167], ["C", 0.8378, 0.508, 0.6174], ["C", 0.0054, 0.8393, 0.6174], ["C", 0.0056, 0.3383, 0.6176], ["Si", 0.167, 0.6674, 0.5733], ["Si", 0.3336, 0.0009, 0.573], ["Si", 0.167, 0.1674, 0.5735], ["Si", 0.3336, 0.5006, 0.5728], ["Si", 0.5003, 0.8336, 0.5732], ["Si", 0.5008, 0.3346, 0.5736], ["Si", 0.6679, 0.6682, 0.5736], ["Si", 0.8339, 0.0013, 0.5736], ["Si", 0.6676, 0.1678, 0.5732], ["Si", 0.834, 0.5017, 0.5735], ["Si", 0.0008, 0.8341, 0.5736], ["Si", 0.0009, 0.3336, 0.5736], ["C", 0.1667, 0.5, 0.5587], ["C", 0.3333, 0.8333, 0.5587], ["C", 0.1667, 1.0, 0.5587], ["C", 0.3333, 0.3333, 0.5587], ["C", 0.5, 0.6667, 0.5587], ["C", 0.5, 0.1667, 0.5587], ["C", 0.6667, 0.5, 0.5587], ["C", 0.8333, 0.8333, 0.5587], ["C", 0.6667, 1.0, 0.5587], ["C", 0.8333, 0.3333, 0.5587], ["C", 0.0, 0.6667, 0.5587], ["C", 0.0, 0.1667, 0.5587], ["Si", 0.1667, 0.5, 0.5151], ["Si", 0.3333, 0.8333, 0.5151], ["Si", 0.1667, 1.0, 0.5151], ["Si", 0.3333, 0.3333, 0.5151], ["Si", 0.5, 0.6667, 0.5151], ["Si", 0.5, 0.1667, 0.5151], ["Si", 0.6667, 0.5, 0.5151], ["Si", 0.8333, 0.8333, 0.5151], ["Si", 0.6667, 1.0, 0.5151], ["Si", 0.8333, 0.3333, 0.5151], ["Si", 0.0, 0.6667, 0.5151], ["Si", 0.0, 0.1667, 0.5151], ["C", 0.1667, 0.6667, 0.5006], ["C", 0.3333, 0.0, 0.5006], ["C", 0.1667, 0.1667, 0.5006], ["C", 0.3333, 0.5, 0.5006], ["C", 0.5, 0.8333, 0.5006], ["C", 0.5, 0.3333, 0.5006], ["C", 0.6667, 0.6667, 0.5006], ["C", 0.8333, 0.0, 0.5006], ["C", 0.6667, 0.1667, 0.5006], ["C", 0.8333, 0.5, 0.5006], ["C", 0.0, 0.8333, 0.5006], ["C", 0.0, 0.3333, 0.5006], ["Si", 0.1667, 0.6667, 0.4571], ["Si", 0.3333, 0.0, 0.4571], ["Si", 0.1667, 0.1667, 0.4571], ["Si", 0.3333, 0.5, 0.4571], ["Si", 0.5, 0.8333, 0.4571], ["Si", 0.5, 0.3333, 0.4571], ["Si", 0.6667, 0.6667, 0.4571], ["Si", 0.8333, 0.0, 0.4571], ["Si", 0.6667, 0.1667, 0.4571], ["Si", 0.8333, 0.5, 0.4571], ["Si", 0.0, 0.8333, 0.4571], ["Si", 0.0, 0.3333, 0.4571], ["C", 1.0, 0.5, 0.4427], ["C", 0.1667, 0.8333, 0.4427], ["C", 0.0, 0.0, 0.4427], ["C", 0.1667, 0.3333, 0.4427], ["C", 0.3333, 0.6667, 0.4427], ["C", 0.3333, 0.1667, 0.4427], ["C", 0.5, 0.5, 0.4427], ["C", 0.6667, 0.8333, 0.4427], ["C", 0.5, 1.0, 0.4427], ["C", 0.6667, 0.3333, 0.4427], ["C", 0.8333, 0.6667, 0.4427], ["C", 0.8333, 0.1667, 0.4427], ["Si", 1.0, 0.5, 0.3991], ["Si", 0.1667, 0.8333, 0.3991], ["Si", 0.0, 0.0, 0.3991], ["Si", 0.1667, 0.3333, 0.3991], ["Si", 0.3333, 0.6667, 0.3991], ["Si", 0.3333, 0.1667, 0.3991], ["Si", 0.5, 0.5, 0.3991], ["Si", 0.6667, 0.8333, 0.3991], ["Si", 0.5, 1.0, 0.3991], ["Si", 0.6667, 0.3333, 0.3991], ["Si", 0.8333, 0.6667, 0.3991], ["Si", 0.8333, 0.1667, 0.3991], ["C", 0.1667, 0.6667, 0.3846], ["C", 0.3333, 0.0, 0.3846], ["C", 0.1667, 0.1667, 0.3846], ["C", 0.3333, 0.5, 0.3846], ["C", 0.5, 0.8333, 0.3846], ["C", 0.5, 0.3333, 0.3846], ["C", 0.6667, 0.6667, 0.3846], ["C", 0.8333, 0.0, 0.3846], ["C", 0.6667, 0.1667, 0.3846], ["C", 0.8333, 0.5, 0.3846], ["C", 0.0, 0.8333, 0.3846], ["C", 0.0, 0.3333, 0.3846], ["H", 0.1667, 0.6667, 0.36], ["H", 0.3333, 0.0, 0.36], ["H", 0.1667, 0.1667, 0.36], ["H", 0.3333, 0.5, 0.36], ["H", 0.5, 0.8333, 0.36], ["H", 0.5, 0.3333, 0.36], ["H", 0.6667, 0.6667, 0.36], ["H", 0.8333, 0.0, 0.36], ["H", 0.6667, 0.1667, 0.36], ["H", 0.8333, 0.5, 0.36], ["H", 0.0, 0.8333, 0.36], ["H", 0.0, 0.3333, 0.36], ["Si", 0.997, 0.4944, 0.9997], ["Si", 0.1628, 0.8283, 0.9994], ["Si", 0.9961, 0.9946, 0.9996], ["Si", 0.1671, 0.3301, 0.9997], ["Si", 0.3309, 0.6641, 0.9996], ["Si", 0.329, 0.1628, 0.9996], ["Si", 0.4978, 0.4936, 0.0], ["Si", 0.662, 0.8291, 0.0003], ["Si", 0.4963, 0.994, 1.0], ["Si", 0.6649, 0.3288, 0.9992], ["Si", 0.8314, 0.6617, 0.9997], ["Si", 0.8315, 0.1631, 0.9984], ["C", 0.1635, 0.6629, 0.0138], ["C", 0.3296, 0.9964, 0.0134], ["C", 0.1634, 0.1626, 0.014], ["C", 0.3328, 0.4982, 0.0139], ["C", 0.4962, 0.8291, 0.0147], ["C", 0.4973, 0.3275, 0.0141], ["C", 0.6643, 0.6616, 0.0139], ["C", 0.8312, 0.9971, 0.0139], ["C", 0.6638, 0.1615, 0.0137], ["C", 0.8318, 0.496, 0.0141], ["C", 0.9983, 0.8294, 0.0142], ["C", 0.9998, 0.33, 0.0136], ["Si", 0.1658, 0.666, 0.0577], ["Si", 0.3325, 0.9995, 0.0576], ["Si", 0.1658, 0.1659, 0.0577], ["Si", 0.3334, 0.5001, 0.0577], ["Si", 0.4993, 0.8325, 0.058], ["Si", 0.4995, 0.332, 0.0577], ["Si", 0.6662, 0.6655, 0.0576], ["Si", 0.8331, 0.9999, 0.0575], ["Si", 0.6661, 0.1655, 0.0574], ["Si", 0.8332, 0.4994, 0.0577], ["Si", 0.9998, 0.8326, 0.0577], ["Si", 1.0, 0.3327, 0.0575], ["C", 0.1667, 0.5, 0.0723], ["C", 0.3333, 0.8333, 0.0723], ["C", 0.1667, 1.0, 0.0723], ["C", 0.3333, 0.3333, 0.0723], ["C", 0.5, 0.6667, 0.0723], ["C", 0.5, 0.1667, 0.0723], ["C", 0.6667, 0.5, 0.0723], ["C", 0.8333, 0.8333, 0.0723], ["C", 0.6667, 1.0, 0.0723], ["C", 0.8333, 0.3333, 0.0723], ["C", 0.0, 0.6667, 0.0723], ["C", 0.0, 0.1667, 0.0723], ["Si", 0.1667, 0.5, 0.116], ["Si", 0.3333, 0.8333, 0.116], ["Si", 0.1667, 1.0, 0.116], ["Si", 0.3333, 0.3333, 0.116], ["Si", 0.5, 0.6667, 0.116], ["Si", 0.5, 0.1667, 0.116], ["Si", 0.6667, 0.5, 0.116], ["Si", 0.8333, 0.8333, 0.116], ["Si", 0.6667, 1.0, 0.116], ["Si", 0.8333, 0.3333, 0.116], ["Si", 0.0, 0.6667, 0.116], ["Si", 0.0, 0.1667, 0.116], ["C", 0.1667, 0.6667, 0.1305], ["C", 0.3333, 0.0, 0.1305], ["C", 0.1667, 0.1667, 0.1305], ["C", 0.3333, 0.5, 0.1305], ["C", 0.5, 0.8333, 0.1305], ["C", 0.5, 0.3333, 0.1305], ["C", 0.6667, 0.6667, 0.1305], ["C", 0.8333, 0.0, 0.1305], ["C", 0.6667, 0.1667, 0.1305], ["C", 0.8333, 0.5, 0.1305], ["C", 0.0, 0.8333, 0.1305], ["C", 0.0, 0.3333, 0.1305], ["Si", 0.1667, 0.6667, 0.174], ["Si", 0.3333, 0.0, 0.174], ["Si", 0.1667, 0.1667, 0.174], ["Si", 0.3333, 0.5, 0.174], ["Si", 0.5, 0.8333, 0.174], ["Si", 0.5, 0.3333, 0.174], ["Si", 0.6667, 0.6667, 0.174], ["Si", 0.8333, 0.0, 0.174], ["Si", 0.6667, 0.1667, 0.174], ["Si", 0.8333, 0.5, 0.174], ["Si", 0.0, 0.8333, 0.174], ["Si", 0.0, 0.3333, 0.174], ["C", 1.0, 0.5, 0.1883], ["C", 0.1667, 0.8333, 0.1883], ["C", 0.0, 0.0, 0.1883], ["C", 0.1667, 0.3333, 0.1883], ["C", 0.3333, 0.6667, 0.1883], ["C", 0.3333, 0.1667, 0.1883], ["C", 0.5, 0.5, 0.1883], ["C", 0.6667, 0.8333, 0.1883], ["C", 0.5, 1.0, 0.1883], ["C", 0.6667, 0.3333, 0.1883], ["C", 0.8333, 0.6667, 0.1883], ["C", 0.8333, 0.1667, 0.1883], ["Si", 1.0, 0.5, 0.2319], ["Si", 0.1667, 0.8333, 0.2319], ["Si", 0.0, 0.0, 0.2319], ["Si", 0.1667, 0.3333, 0.2319], ["Si", 0.3333, 0.6667, 0.2319], ["Si", 0.3333, 0.1667, 0.2319], ["Si", 0.5, 0.5, 0.2319], ["Si", 0.6667, 0.8333, 0.2319], ["Si", 0.5, 1.0, 0.2319], ["Si", 0.6667, 0.3333, 0.2319], ["Si", 0.8333, 0.6667, 0.2319], ["Si", 0.8333, 0.1667, 0.2319], ["C", 0.1667, 0.6667, 0.2464], ["C", 0.3333, 0.0, 0.2464], ["C", 0.1667, 0.1667, 0.2464], ["C", 0.3333, 0.5, 0.2464], ["C", 0.5, 0.8333, 0.2464], ["C", 0.5, 0.3333, 0.2464], ["C", 0.6667, 0.6667, 0.2464], ["C", 0.8333, 0.0, 0.2464], ["C", 0.6667, 0.1667, 0.2464], ["C", 0.8333, 0.5, 0.2464], ["C", 0.0, 0.8333, 0.2464], ["C", 0.0, 0.3333, 0.2464], ["H", 0.1667, 0.6667, 0.2711], ["H", 0.3333, 0.0, 0.2711], ["H", 0.1667, 0.1667, 0.2711], ["H", 0.3333, 0.5, 0.2711], ["H", 0.5, 0.8333, 0.2711], ["H", 0.5, 0.3333, 0.2711], ["H", 0.6667, 0.6667, 0.2711], ["H", 0.8333, 0.0, 0.2711], ["H", 0.6667, 0.1667, 0.2711], ["H", 0.8333, 0.5, 0.2711], ["H", 0.0, 0.8333, 0.2711], ["H", 0.0, 0.3333, 0.2711], ["O", 0.0237, 0.9695, 0.789], ["Ta", 0.0315, 0.1584, 0.8747], ["Ta", 0.3492, 0.8408, 0.9314], ["O", 0.5699, 0.068, 0.8481], ["Sc", 0.0407, 0.8111, 0.7036], ["Sc", 0.7495, 0.4846, 0.8136], ["O", 0.9929, 0.9797, 0.9617], ["Sc", 0.7243, 0.745, 0.7006], ["O", 0.162, 0.824, 0.96], ["O", 0.7209, 0.8568, 0.7841], ["O", 0.5595, 0.588, 0.7228], ["Sc", 0.3584, 0.0244, 0.6968], ["O", 0.4846, 0.3096, 0.9061], ["O", 0.6529, 0.1626, 0.9025], ["O", 0.0638, 0.6803, 0.8514], ["O", 0.0086, 0.0081, 0.6696], ["O", 0.2708, 0.5815, 0.8538], ["O", 0.6673, 0.6792, 0.9022], ["O", 0.0257, 0.1384, 0.732], ["O", 0.6929, 0.3483, 0.6695], ["Ta", 0.0008, 0.5608, 0.7551], ["O", 0.4846, 0.4666, 0.9624], ["O", 0.9474, 0.3968, 0.8353], ["O", 0.8905, 0.8255, 0.7318], ["O", 0.61, 0.0305, 0.7842], ["O", 0.2024, 0.3531, 0.6697], ["O", 0.3303, 0.6558, 0.6684], ["O", 0.8425, 0.9782, 0.8998], ["O", 0.1745, 0.1704, 0.9083], ["Sc", 0.1641, 0.4786, 0.9337], ["O", 0.855, 0.1251, 0.8524], ["O", 0.7105, 0.9223, 0.731], ["Sc", 0.4675, 0.4387, 0.7591], ["O", 0.5841, 0.4599, 0.7933], ["O", 0.8391, 0.6671, 0.9618], ["O", 0.8489, 0.6963, 0.6713], ["O", 0.4856, 0.0081, 0.7307], ["O", 0.1218, 0.4932, 0.779], ["Sc", 0.0192, 0.8073, 0.8223], ["Ta", 0.3852, 0.5636, 0.6991], ["Ta", 0.5401, 0.2178, 0.8732], ["O", 0.1881, 0.8499, 0.6694], ["O", 0.9323, 0.1727, 0.7813], ["O", 0.1813, 0.6601, 0.9117], ["O", 0.0091, 0.3991, 0.7288], ["O", 0.0546, 0.3379, 0.8936], ["O", 0.1852, 0.3383, 0.9615], ["O", 0.68, 0.3714, 0.8532], ["O", 0.8355, 0.1749, 0.9611], ["O", 0.7326, 0.2106, 0.7235], ["Sc", 0.6562, 0.02, 0.6985], ["O", 0.5105, 0.2885, 0.7352], ["O", 0.6692, 0.854, 0.6698], ["Ta", 0.8934, 0.9656, 0.7607], ["O", 0.1238, 0.7239, 0.735], ["O", 0.3838, 0.173, 0.848], ["Sc", 0.2978, 0.5909, 0.8074], ["O", 0.3425, 0.4836, 0.9117], ["Ta", 0.3596, 0.3325, 0.9323], ["Sc", 0.1611, 0.1651, 0.6944], ["O", 0.1866, 0.0086, 0.717], ["Sc", 0.2465, 0.1405, 0.8129], ["Ta", 0.8443, 0.3704, 0.6965], ["Sc", 0.6749, 0.0069, 0.8803], ["Ta", 0.0546, 0.518, 0.8671], ["O", 0.9649, 0.8098, 0.9092], ["O", 0.9116, 0.479, 0.9012], ["Sc", 0.7943, 0.2976, 0.9343], ["O", 0.1559, 0.23, 0.8426], ["O", 0.829, 0.1853, 0.6706], ["Sc", 0.422, 0.9836, 0.8139], ["O", 0.75, 0.3196, 0.7836], ["O", 0.3118, 0.9689, 0.9103], ["O", 0.6578, 0.8247, 0.9633], ["O", 0.2718, 0.4064, 0.7267], ["O", 0.2499, 0.3118, 0.7812], ["O", 0.3754, 0.793, 0.7929], ["O", 0.9966, 0.4899, 0.9608], ["Ta", 0.5391, 0.8232, 0.7644], ["O", 0.2215, 0.9393, 0.8186], ["Ta", 0.0983, 0.3131, 0.7573], ["Sc", 0.8031, 0.195, 0.8135], ["O", 0.5042, 0.5343, 0.6685], ["Sc", 0.1462, 0.9896, 0.93], ["Ta", 0.8024, 0.7984, 0.8704], ["O", 0.6734, 0.3316, 0.962], ["Ta", 0.579, 0.1867, 0.7573], ["O", 0.6385, 0.811, 0.856], ["O", 0.3132, 0.1627, 0.9609], ["O", 0.4337, 0.732, 0.7251], ["O", 0.9966, 0.4959, 0.6687], ["O", 0.3352, 0.1696, 0.6692], ["O", 0.943, 0.6303, 0.7891], ["Sc", 0.8037, 0.8236, 0.9379], ["O", 0.8495, 0.5134, 0.7244], ["O", 0.4286, 0.1405, 0.7868], ["O", 0.9898, 0.9514, 0.8552], ["O", 0.4857, 0.8329, 0.9039], ["Sc", 0.9806, 0.6482, 0.9306], ["O", 0.4611, 0.6265, 0.7793], ["O", 0.4739, 0.9703, 0.9623], ["Sc", 0.4684, 0.6565, 0.8841], ["O", 0.3173, 0.6651, 0.9614], ["O", 0.505, 0.0086, 0.6678], ["O", 0.8055, 0.6752, 0.8401]]}, "definitions": "The barrier for holes is the channel's valence edge less the insulator's, and that for electrons is the insulator's conduction edge less the channel's. By our own rule, the glass's valence edge passes over one filled level for every 20 anions, which in oxides usually puts it 0.2 to 0.7 eV under the highest, and with nitrogen can put it further. Its conduction edge passes over up to as many empty levels that are spread over fewer than ten atoms.", "run_times": ["r²SCAN and HSE06 on the channel's crystal (8 atoms): 8 s on 16 vCPUs (Intel Xeon).", "melt, quench and vibrations of the glass with PET-MAD, 6 runs (104 atoms): 848 to 2,731 s each on 4 vCPUs (AMD EPYC, Intel Xeon).", "r²SCAN relaxation of the glass in the DFT code, 6 runs (104 atoms): 116 to 658 s each on 16 vCPUs (AMD EPYC, Intel Xeon).", "levels of the glass in the DFT code, once with HSE06 and twice with dielectric-dependent PBE0, 6 runs (104 atoms): 251 to 586 s each on 16 vCPUs (AMD EPYC, Intel Xeon).", "melt and quench of the insulator on the channel with PET-MAD, 10 runs (273 atoms): 531 to 1,534 s each on 16 vCPUs (AMD EPYC, Intel Xeon).", "r²SCAN relaxation of the stack in the DFT code, 10 runs (369 atoms): 210 to 668 s each on 16 vCPUs (Intel Xeon)."]}